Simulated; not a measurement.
{"formula": "Ti2Ni2GaSb", "space_group": "I-42d", "property": "infrared spectrum", "method": {"name": "r²SCAN, from the harmonic vibrations at Γ and the Born charges", "program": "dft", "known_error": "In our tests of r²SCAN on 200 measured infrared and Raman lines of 41 crystals, half of the frequencies were within 1.6% and nine in ten within 7%, soft ones worst, but no intensity was compared with a measurement."}, "notes": ["By symmetry, the optical modes are 2A1 + 4B1, seen in Raman spectra alone; 4B2 + 10E, seen in both Raman and infrared spectra; and 3A2, seen in neither.", "Only a few kinds of bond are examined in naming a mode's motion, so it may also stretch others.", "The lines are at their harmonic, transverse frequencies. Stability away from Γ wasn't calculated. Intensities are areas, averaged over directions and for a mole of the formula as it's written. A relative one has the largest as 100, and is null where symmetry forbids the line. Brackets give the direction of the field that is absorbed. Only the main shares of the kinetic energy are given.", "The values leave out spin–orbit coupling.", "The remaining notes are on the crystal's structure and ground state.", "In an intermetallic compound, boride, carbide or silicide of a transition metal, the gap in r²SCAN can be too wide as well as too narrow."], "values": {"infrared_active_lines": 14, "strongest_line_cm-1": 260, "its_intensity_km_per_mol": 1067, "total_intensity_km_per_mol": 2726, "highest_polar_longitudinal_frequency_cm-1": 314, "lines": [{"frequency_cm-1": 122, "symmetry": "E (⊥ c)", "relative_intensity": 0, "raman_active": true, "kinetic_energy": "Sb 62%, Ti 19%"}, {"frequency_cm-1": 124, "symmetry": "B1", "relative_intensity": null, "raman_active": true, "kinetic_energy": "Sb 63%, Ti 24%"}, {"frequency_cm-1": 134, "symmetry": "E (⊥ c)", "relative_intensity": 0, "raman_active": true, "kinetic_energy": "Ga 36%, Sb 34%, Ti 19%"}, {"frequency_cm-1": 143, "symmetry": "E (⊥ c)", "relative_intensity": 0, "raman_active": true, "kinetic_energy": "Ga 63%, Ti 19%"}, {"frequency_cm-1": 154, "symmetry": "B2 (∥ c)", "relative_intensity": 0, "raman_active": true, "kinetic_energy": "Sb 46%, Ga 29%, Ni 23%"}, {"frequency_cm-1": 164, "symmetry": "B1", "relative_intensity": null, "raman_active": true, "kinetic_energy": "Ga 66%"}, {"frequency_cm-1": 189, "symmetry": "E (⊥ c)", "relative_intensity": 4, "raman_active": true, "kinetic_energy": "Ni 65%, Ti 35%"}, {"frequency_cm-1": 212, "symmetry": "E (⊥ c)", "relative_intensity": 1, "raman_active": true, "kinetic_energy": "Ni 63%, Ti 31%", "motion": "stretches Ni–Sb"}, {"frequency_cm-1": 218, "symmetry": "A2", "relative_intensity": null, "raman_active": false, "kinetic_energy": "Ni 100%"}, {"frequency_cm-1": 221, "symmetry": "A1", "relative_intensity": null, "raman_active": true, "kinetic_energy": "Ni 95%"}, {"frequency_cm-1": 222, "symmetry": "E (⊥ c)", "relative_intensity": 4, "raman_active": true, "kinetic_energy": "Ga 43%, Ti 26%, Ni 21%"}, {"frequency_cm-1": 231, "symmetry": "B2 (∥ c)", "relative_intensity": 11, "raman_active": true, "kinetic_energy": "Ga 50%, Ni 33%"}, {"frequency_cm-1": 236, "symmetry": "A2", "relative_intensity": null, "raman_active": false, "kinetic_energy": "Ti 68%, Ni 32%"}, {"frequency_cm-1": 242, "symmetry": "B2 (∥ c)", "relative_intensity": 20, "raman_active": true, "kinetic_energy": "Ni 56%, Ti 31%"}, {"frequency_cm-1": 245, "symmetry": "A1", "relative_intensity": null, "raman_active": true, "kinetic_energy": "Ti 95%"}, {"frequency_cm-1": 250, "symmetry": "B1", "relative_intensity": null, "raman_active": true, "kinetic_energy": "Ni 76%, Sb 18%", "motion": "stretches Ni–Sb"}, {"frequency_cm-1": 250, "symmetry": "E (⊥ c)", "relative_intensity": 18, "raman_active": true, "kinetic_energy": "Ti 55%, Ga 25%, Ni 20%"}, {"frequency_cm-1": 259, "symmetry": "A2", "relative_intensity": null, "raman_active": false, "kinetic_energy": "Ni 69%, Ti 31%", "motion": "stretches Ni–Sb"}, {"frequency_cm-1": 260, "symmetry": "E (⊥ c)", "relative_intensity": 100, "raman_active": true, "kinetic_energy": "Ni 53%, Ti 32%", "motion": "stretches Ni–Sb"}, {"frequency_cm-1": 273, "symmetry": "B2 (∥ c)", "relative_intensity": 53, "raman_active": true, "kinetic_energy": "Ni 60%, Ti 33%", "motion": "stretches Ni–Sb"}, {"frequency_cm-1": 280, "symmetry": "B1", "relative_intensity": null, "raman_active": true, "kinetic_energy": "Ti 66%, Ga 23%"}, {"frequency_cm-1": 291, "symmetry": "E (⊥ c)", "relative_intensity": 18, "raman_active": true, "kinetic_energy": "Ti 70%"}, {"frequency_cm-1": 297, "symmetry": "E (⊥ c)", "relative_intensity": 27, "raman_active": true, "kinetic_energy": "Ti 71%, Sb 18%"}]}, "structure": {"cell": {"a": 5.783, "c": 11.537}, "sites": [["Ti", "8c", 0, 0, 0.2422], ["Ni", "8d", 0.2453, 0.25, 0.125], ["Ga", "4a", 0, 0, 0], ["Sb", "4b", 0, 0, 0.5]], "relaxed_in": "r²SCAN", "starting_structure": "a calculated one from the Open Quantum Materials Database"}, "ground_state": {"method": "r²SCAN", "program": "dft", "energy_above_hull_meV_per_atom": 0, "magnetic_order": "none"}, "notes_on_the_results": {"notes": ["The Born charges, as means over directions and each element's atoms, are 2.87 for Ti, −4.02 for Ni, 0.96 for Ga and 1.35 for Sb. A line's dipole needn't follow from the mean Born charges, since their principal values run from 2.35 to 3.39 for Ti."]}, "run_times": {"this_property": ["r²SCAN DFPT Γ-point phonons, permittivity and Born charges with their ground state (12 atoms, 200 k-points, further k-points of its own for the field's response): 89 s on 16 vCPUs (AMD EPYC)."]}}